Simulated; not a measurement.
{"formula": "RbMnInCl4", "space_group": "P2_1/m", "property": "magnetocrystalline anisotropy and orbital moments", "method": {"name": "r²SCAN with spin–orbit coupling, in the projected form, by second variation", "program": "dft", "known_error": "On insulators with first-row d³ or high-spin d⁵ ions in our tests, it missed the measured anisotropy by up to 0.35 meV per magnetic atom. On eight of those in the DFT code, second variation missed by up to 0.13 meV, which was half of that crystal's measured value, and gave the wrong sign for one with a tiny anisotropy. r²SCAN has no unique form for spins that can tilt. On 60 random magnets with small cells, in the DFT code but with older PAW data and coarser k-meshes, the spin–orbit part in its multicollinear form, which we trust less, differed from the projected form's by a median of 21%, and had the other sign for 6. In the projected form, second variation came within 10% of self-consistent runs for 56 of the 58 of those that had both."}, "notes": ["These values belong to the calculated collinear order, which may well not be the real one, and another order would have others.", "The anisotropy is for 0 K, and includes the dipolar energy. We haven't tested the orbital moments against measurements.", "An element's sites are numbered as they come in the structure.", "The remaining notes are on the crystal's structure and ground state.", "In our tests on five chlorides and bromides, the gap in r²SCAN with a U was up to 1.5 eV too narrow.", "r²SCAN+U+rVV10 can choose the wrong magnetic order, or give one to a crystal that really has none."], "caution": "Some of these results are doubtful; see the notes after them.", "values": {"anisotropy_constant_MJ_per_m3": 0.006, "anisotropy_energy_meV_per_magnetic_atom": 0.0076, "easy_axis": "b", "hard_axis": "[0.11 0 1]", "direction_is_clear_of_the_known_error": false, "orbital_moments_μB": {"spins along b": {"Mn": 0.005}, "spins along [1 0 0.23]": {"Mn": 0.005}}}, "structure": {"cell": {"a": 6.463, "b": 7.086, "c": 9.871, "beta": 114.56}, "sites": [["Rb", "2e", 0.1416, 0.25, 0.4087], ["Mn", "2e", 0.7165, 0.25, 0.7881], ["In", "2e", 0.3719, 0.25, 1.0275], ["Cl", "2e", 0.9325, 0.25, 0.0512], ["Cl", "2e", 0.9648, 0.25, 0.6714], ["Cl", "4f", 0.5219, 0.0159, 0.2961]], "relaxed_in": "r²SCAN+U+rVV10 (U = 1.7 eV on Mn)", "starting_structure": "a calculated one from the Alexandria database"}, "ground_state": {"method": "r²SCAN+U+rVV10", "program": "dft", "energy_above_hull_meV_per_atom": 61, "magnetic_order": "antiferromagnetic"}, "notes_on_the_results": {"notes": ["In the calculated order, spins are opposed in all of the Mn–Mn pairs at 5.54 Å and in all at 6.28 Å. The real crystal's pattern can be another.", "Spin–orbit coupling is added to the collinear state by second variation. In r²SCAN the spin moments within atomic spheres are Mn ±4.24, Cl1 ±0.04, Cl2 ±0.05, Cl3 ±0.05 μB. This calculation leaves out the U, so its moments and gap differ from the ground state's. Without spin–orbit coupling, and on a rough k-mesh, the gap is about 3.1 eV.", "The easiest direction comes out as b. Spins along [1 0 0.23] cost 0.0076 meV per magnetic atom more, and along [0.11 0 1], the hardest, 0.0184. The barrier between the first two is K = 0.0060 MJ/m³. K is less than semilocal functionals usually miss by in an insulator, so which direction is easier isn't settled.", "In meV per magnetic atom, the energy along [1 0 0.23] less that along b is made of +0.0142 from spin–orbit coupling in second variation and −0.0066 from the dipolar fields between the atoms (without a sample's shape). Half the change in each element's spin–orbit energy is Rb −0.0008, Mn +0.0080, In +0.0017, Cl +0.0054. That splits what two elements cause together equally between them, and would add up to the first part if second order were exact.", "Orbital moments are means over a site's atoms, projected on orthogonalised (Löwdin) atomic orbitals, in second variation, and positive where parallel to the atom's spin.", "The dipolar part is summed over the spin density of the run without spin–orbit coupling. It leaves out each atom's field on itself, taking an atom to be all the points that lie nearest to it. With touching spheres as the atoms, it would be −0.0055 meV per magnetic atom, in place of −0.0066.", "In its projected form, r²SCAN sees the spin density only along the direction that is being tested, so a tilt of the spins away from that direction has no exchange field.", "The finest k-mesh has 192 points, with a smearing of 0.05 eV. The directions are compared by their free energies at that smearing. The PAW data and the cutoff, of 528 eV, are the defaults of the DFT code.", "The remaining notes are on the crystal's structure and ground state.", "The crystal's relaxation moved far from the starting structure."]}, "run_times": {"this_property": ["r²SCAN single point (14 atoms, 24 k-points, spin-polarised): 22 s on 4 vCPUs (Intel Xeon).", "NumPy and SciPy, dipolar sum over the spin density: 18 s on 4 vCPUs (Intel Xeon).", "r²SCAN single point with force-theorem magnetic anisotropy, continued from the converged state, 2 runs (14 atoms, 24 k-points, spin-polarised): 57 s and 2.8 min (192-point k-mesh for the non-self-consistent bands) on 4 vCPUs (Intel Xeon).", "Together these used 18 vCPU-minutes."]}}